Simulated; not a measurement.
{"formula": "MnPO4", "space_group": "Pnma", "property": "core-level binding energy in X-ray photoemission", "of": {"line": "P 2p3/2"}, "method": {"name": "r²SCAN+U (U = 1.7 eV on Mn) without the valence electrons' spin–orbit coupling, with a core electron taken out of one atom in a supercell of 96 atoms, and the valence electrons relaxed (ΔSCF)", "program": "dft", "known_error": "We have set no line with a U against a measurement. Without one, r²SCAN's own energies in crystals with a gap were usually too high, by up to 1.3 eV for a 1s line and 3.8 for others."}, "notes": ["The spins were started in the crystal's antiferromagnetic order.", "Counted from the valence band's top, an energy tells as much of that top as of the atom's charge, and a spectrum that is counted from the Fermi level would lie higher.", "The energies are the calculation's own, with no measured line to set their scale. In the supercell, the DFT code's search for a lower state of the electrons was off. Satellites, vibrations and surfaces are left out.", "The remaining notes are on the crystal's structure and ground state.", "In our tests on oxides, the gap in r²SCAN with a U missed measured ones by 0.5 eV on average, and was about as often too wide as too narrow.", "r²SCAN+U can choose the wrong magnetic order, or give one to a crystal that really has none."], "values": {"binding_energy_from_the_valence_band_top_eV": 132.97, "counted_from": "the valence band's top"}, "structure": {"cell": {"a": 9.681, "b": 5.941, "c": 4.812}, "sites": [["Mn", "4c", 0.2133, 0.25, 0.0839], ["P", "4c", 0.4023, 0.25, 0.6013], ["O", "4c", 0.0583, 0.25, 0.8505], ["O", "4c", 0.3773, 0.25, 0.2874], ["O", "8d", 0.1673, 0.5476, 0.2478]], "relaxed_in": "r²SCAN+U (U = 1.7 eV on Mn)", "starting_structure": "a calculated one from the Open Quantum Materials Database"}, "ground_state": {"method": "r²SCAN+U", "program": "dft", "energy_above_hull_meV_per_atom": 16, "magnetic_order": "antiferromagnetic"}, "notes_on_the_results": {"notes": ["The same calculation in plain r²SCAN gives 133.36 eV.", "The hole leaves the supercell charged. The DFT code adds 0.45 eV for its periodic images, with the electrons' permittivity of 3.7 to 5.0 that it gives in PBEsol+U.", "The remaining notes are on the crystal's structure and ground state.", "The crystal lies 16 meV per atom above another structure of this formula, one built by analogy with a form of MnAsO₄, in space group P2_1/c."]}, "run_times": {"this_property": ["r²SCAN+U single point (24 atoms, 32 k-points, spin-polarised): 24 s on 4 vCPUs (Intel Xeon).", "PBEsol+U DFPT permittivity and Born charges with their ground state (24 atoms, 90 k-points, 192-point k-mesh for the field's response in a reduced basis, spin-polarised): 4.1 min on 16 vCPUs (AMD EPYC).", "pydefect, image-charge correction: 2 s on 4 vCPUs (AMD EPYC).", "r²SCAN+U ΔSCF core-level binding energy from a ground state and a core-hole run (96 atoms, 2×2×2 k-mesh, spin-polarised): 4.2 min on 16 vCPUs (Intel Xeon).", "r²SCAN single point (24 atoms, 32 k-points, spin-polarised): 41 s on 4 vCPUs (Intel Xeon).", "r²SCAN ΔSCF core-level binding energy from a ground state and a core-hole run (96 atoms, 2×2×2 k-mesh, spin-polarised): 5.5 min on 16 vCPUs (Intel Xeon).", "Together these used 3.8 vCPU-hours."]}}